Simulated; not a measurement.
{"series": "A free film of a compound in the phase wurtzite (P6₃mc) with (10-10) faces, 6 layers of cations thick, with its lattice free, bare", "what_changes": "the compound", "about": "These values are gathered from the members' own records, and the series may have further members that aren't given here. A pair of members is compared in the methods that have both. The methods disagree on it if two put it in opposite orders, each by more than any stated margin, and it's otherwise too close to tell if one is within that margin. Signs are counted likewise. A percentage is null where the mean size is within the margin. Agreement between methods doesn't show that they're right.", "quantities": [{"quantity": "the mean surface energy of its two faces, in J/m²", "methods_and_checks": ["Single points, in VASP unless another code is named, on r²SCAN+rVV10 structures that the learned potential PET-MAD searched, at 0 K with static nuclei. One-shot HSE06 is HSE06's energy and levels on r²SCAN+rVV10's orbitals, without self-consistency. r²SCAN+rVV10's bare surface energies, as means over Wulff shapes, against 17 measured on oxides, nearly all by calorimetry on powders: 28% off on average (our mark is 25%), and 7 are too large in size; the changes between them are 79% off (mark 50%), and 37 of 49 go the right way. This missed our marks. The measurements disagree too: monoclinic ZrO2 has 3.45 J/m² by its heat of solution (Radha et al., 2009), and 1.93 by that of adsorbing water (Drazin and Castro, 2015). r²SCAN+rVV10's shifts of the outer atoms, against 18 from diffraction on TiO2, Al2O3, MgO and ZnO: 64% off on average (our mark is 40%), and 12 are too large in size; 16 of 18 have the right sign. This missed our marks. A search with twice the effort, from another seed, found a lower form, by over 0.02 J/m², in 0 of 40 bare films that keep their phase. The largest gain was 0.00 J/m², or 0% of their mean surface energy. The records give the forms so found, but a film with no such start may have missed as much."], "members": [{"member": "AlN", "r²SCAN+rVV10": 2.63, "r²SCAN": 2.431, "PBEsol": 2.327, "LDA": 2.459, "one-shot HSE06": 2.349, "HSE06": 2.343}, {"member": "GaN", "r²SCAN+rVV10": 2.091, "r²SCAN": 1.864, "PBEsol": 1.767, "LDA": 1.934, "one-shot HSE06": 1.786}, {"member": "ZnO", "r²SCAN+rVV10": 1.28, "r²SCAN": 1.097, "PBEsol": 0.984, "LDA": 1.146, "one-shot HSE06": 0.986}], "agreement": {"margin": 0.02, "all methods": {"on_each_member's_sign": {"agree": 3, "disagree": 0}, "on_each_pair's_order": {"agree": 3, "disagree": 0}}, "r²SCAN against r²SCAN+rVV10": {"on_each_member's_sign": {"agree": 3, "disagree": 0}, "on_each_pair's_order": {"agree": 3, "disagree": 0}, "mean_difference": -0.203, "mean_absolute_difference_as_percent_of_the_mean_size": 10.1, "mean_absolute_difference_in_changes_between_members_as_percent_of_their_mean_size": 3.3}, "PBEsol against r²SCAN+rVV10": {"on_each_member's_sign": {"agree": 3, "disagree": 0}, "on_each_pair's_order": {"agree": 3, "disagree": 0}, "mean_difference": -0.308, "mean_absolute_difference_as_percent_of_the_mean_size": 15.4, "mean_absolute_difference_in_changes_between_members_as_percent_of_their_mean_size": 2.1}, "LDA against r²SCAN+rVV10": {"on_each_member's_sign": {"agree": 3, "disagree": 0}, "on_each_pair's_order": {"agree": 3, "disagree": 0}, "mean_difference": -0.154, "mean_absolute_difference_as_percent_of_the_mean_size": 7.7, "mean_absolute_difference_in_changes_between_members_as_percent_of_their_mean_size": 2.7}, "one-shot HSE06 against r²SCAN+rVV10": {"on_each_member's_sign": {"agree": 3, "disagree": 0}, "on_each_pair's_order": {"agree": 3, "disagree": 0}, "mean_difference": -0.293, "mean_absolute_difference_as_percent_of_the_mean_size": 14.7, "mean_absolute_difference_in_changes_between_members_as_percent_of_their_mean_size": 1.8}}}, {"quantity": "the film's energy over the compound's usual crystal, in meV per cation", "methods_and_checks": ["Single points, in VASP unless another code is named, on r²SCAN+rVV10 structures that the learned potential PET-MAD searched, at 0 K with static nuclei. One-shot HSE06 is HSE06's energy and levels on r²SCAN+rVV10's orbitals, without self-consistency. r²SCAN+rVV10's bare surface energies, as means over Wulff shapes, against 17 measured on oxides, nearly all by calorimetry on powders: 28% off on average (our mark is 25%), and 7 are too large in size; the changes between them are 79% off (mark 50%), and 37 of 49 go the right way. This missed our marks. The measurements disagree too: monoclinic ZrO2 has 3.45 J/m² by its heat of solution (Radha et al., 2009), and 1.93 by that of adsorbing water (Drazin and Castro, 2015). r²SCAN+rVV10's shifts of the outer atoms, against 18 from diffraction on TiO2, Al2O3, MgO and ZnO: 64% off on average (our mark is 40%), and 12 are too large in size; 16 of 18 have the right sign. This missed our marks. A search with twice the effort, from another seed, found a lower form, by over 0.02 J/m², in 0 of 40 bare films that keep their phase. The largest gain was 0.00 J/m², or 0% of their mean surface energy. The records give the forms so found, but a film with no such start may have missed as much."], "members": [{"member": "AlN", "r²SCAN+rVV10": 421.7, "r²SCAN": 389.7, "PBEsol": 373.2, "LDA": 394.3, "one-shot HSE06": 376.6, "HSE06": 375.7}, {"member": "GaN", "r²SCAN+rVV10": 359.4, "r²SCAN": 320.4, "PBEsol": 303.7, "LDA": 332.4, "one-shot HSE06": 307.0}, {"member": "ZnO", "r²SCAN+rVV10": 223.7, "r²SCAN": 191.8, "PBEsol": 172.0, "LDA": 200.3, "one-shot HSE06": 172.3}], "agreement": {"margin": 3.0, "all methods": {"on_each_member's_sign": {"agree": 3, "disagree": 0}, "on_each_pair's_order": {"agree": 3, "disagree": 0}}, "r²SCAN against r²SCAN+rVV10": {"on_each_member's_sign": {"agree": 3, "disagree": 0}, "on_each_pair's_order": {"agree": 3, "disagree": 0}, "mean_difference": -34.3, "mean_absolute_difference_as_percent_of_the_mean_size": 10.2, "mean_absolute_difference_in_changes_between_members_as_percent_of_their_mean_size": 3.6}, "PBEsol against r²SCAN+rVV10": {"on_each_member's_sign": {"agree": 3, "disagree": 0}, "on_each_pair's_order": {"agree": 3, "disagree": 0}, "mean_difference": -52.0, "mean_absolute_difference_as_percent_of_the_mean_size": 15.5, "mean_absolute_difference_in_changes_between_members_as_percent_of_their_mean_size": 3.6}, "LDA against r²SCAN+rVV10": {"on_each_member's_sign": {"agree": 3, "disagree": 0}, "on_each_pair's_order": {"agree": 3, "disagree": 0}, "mean_difference": -25.9, "mean_absolute_difference_as_percent_of_the_mean_size": 7.7, "mean_absolute_difference_in_changes_between_members_as_percent_of_their_mean_size": 2.0}, "one-shot HSE06 against r²SCAN+rVV10": {"on_each_member's_sign": {"agree": 3, "disagree": 0}, "on_each_pair's_order": {"agree": 3, "disagree": 0}, "mean_difference": -49.6, "mean_absolute_difference_as_percent_of_the_mean_size": 14.8, "mean_absolute_difference_in_changes_between_members_as_percent_of_their_mean_size": 3.7}}}, {"quantity": "the film's gap, in eV", "methods_and_checks": ["Single points, in VASP unless another code is named, on r²SCAN+rVV10 structures that the learned potential PET-MAD searched, at 0 K with static nuclei. One-shot HSE06 is HSE06's energy and levels on r²SCAN+rVV10's orbitals, without self-consistency. The crystals' ionisation energies in HSE06, one-shot or self-consistent, against 9 from photoemission on oxides and GaN: 7% off on average (our mark is 10%), and 3 are too large in size; the changes between them are 71% off (mark 50%), and 24 of 27 go the right way. This missed our marks. A search with twice the effort, from another seed, found a lower form, by over 0.02 J/m², in 0 of 40 bare films that keep their phase. The largest gain was 0.00 J/m², or 0% of their mean surface energy. The records give the forms so found, but a film with no such start may have missed as much. One-shot gaps are wider than self-consistent ones by 10% in TiO2, 32% in CeO2, and within 5% of them in our other compounds that had both."], "members": [{"member": "AlN", "r²SCAN+rVV10": 3.2, "one-shot HSE06": 3.95, "HSE06": 3.95}, {"member": "GaN", "r²SCAN+rVV10": 1.98, "one-shot HSE06": 2.87}, {"member": "ZnO", "r²SCAN+rVV10": 1.16, "one-shot HSE06": 2.5}], "agreement": {"margin": 0.05, "all methods": {"on_each_member's_sign": {"agree": 3, "disagree": 0}, "on_each_pair's_order": {"agree": 3, "disagree": 0}}, "one-shot HSE06 against r²SCAN+rVV10": {"on_each_member's_sign": {"agree": 3, "disagree": 0}, "on_each_pair's_order": {"agree": 3, "disagree": 0}, "mean_difference": 0.993, "mean_absolute_difference_as_percent_of_the_mean_size": 47.0, "mean_absolute_difference_in_changes_between_members_as_percent_of_their_mean_size": 28.9}}}, {"quantity": "the crystal's ionisation energy through the film's faces, as their mean, in eV", "methods_and_checks": ["Single points, in VASP unless another code is named, on r²SCAN+rVV10 structures that the learned potential PET-MAD searched, at 0 K with static nuclei. One-shot HSE06 is HSE06's energy and levels on r²SCAN+rVV10's orbitals, without self-consistency. The crystals' ionisation energies in HSE06, one-shot or self-consistent, against 9 from photoemission on oxides and GaN: 7% off on average (our mark is 10%), and 3 are too large in size; the changes between them are 71% off (mark 50%), and 24 of 27 go the right way. This missed our marks. A search with twice the effort, from another seed, found a lower form, by over 0.02 J/m², in 0 of 40 bare films that keep their phase. The largest gain was 0.00 J/m², or 0% of their mean surface energy. The records give the forms so found, but a film with no such start may have missed as much. One-shot gaps are wider than self-consistent ones by 10% in TiO2, 32% in CeO2, and within 5% of them in our other compounds that had both."], "members": [{"member": "AlN", "r²SCAN+rVV10": 6.27, "one-shot HSE06": 6.84, "HSE06": 6.7}, {"member": "GaN", "r²SCAN+rVV10": 6.04, "one-shot HSE06": 6.59}, {"member": "ZnO", "r²SCAN+rVV10": 6.23, "one-shot HSE06": 7.29}], "agreement": {"margin": 0.05, "all methods": {"on_each_member's_sign": {"agree": 3, "disagree": 0}, "on_each_pair's_order": {"agree": 2, "disagree": 0, "too_close_to_tell": 1}}, "one-shot HSE06 against r²SCAN+rVV10": {"on_each_member's_sign": {"agree": 3, "disagree": 0}, "on_each_pair's_order": {"agree": 2, "disagree": 0, "too_close_to_tell": 1}, "mean_difference": 0.727, "mean_absolute_difference_as_percent_of_the_mean_size": 11.8, "mean_absolute_difference_in_changes_between_members_as_percent_of_their_mean_size": 221.7}}}, {"quantity": "the mean strain of the free lattice, in per cent", "methods_and_checks": ["Single points, in VASP unless another code is named, on r²SCAN+rVV10 structures that the learned potential PET-MAD searched, at 0 K with static nuclei. One-shot HSE06 is HSE06's energy and levels on r²SCAN+rVV10's orbitals, without self-consistency. It hasn't been checked against measurements. A search with twice the effort, from another seed, found a lower form, by over 0.02 J/m², in 0 of 40 bare films that keep their phase. The largest gain was 0.00 J/m², or 0% of their mean surface energy. The records give the forms so found, but a film with no such start may have missed as much."], "members": [{"member": "AlN", "r²SCAN+rVV10": 0.54}, {"member": "GaN", "r²SCAN+rVV10": 0.48}, {"member": "ZnO", "r²SCAN+rVV10": 0.91}]}, {"quantity": "the polar shift in the film's middle, as a percentage of the crystal's", "methods_and_checks": ["Single points, in VASP unless another code is named, on r²SCAN+rVV10 structures that the learned potential PET-MAD searched, at 0 K with static nuclei. One-shot HSE06 is HSE06's energy and levels on r²SCAN+rVV10's orbitals, without self-consistency. It hasn't been checked against measurements. A search with twice the effort, from another seed, found a lower form, by over 0.02 J/m², in 0 of 40 bare films that keep their phase. The largest gain was 0.00 J/m², or 0% of their mean surface energy. The records give the forms so found, but a film with no such start may have missed as much."], "members": [{"member": "AlN", "r²SCAN+rVV10": 100.0}, {"member": "GaN", "r²SCAN+rVV10": 100.0}, {"member": "ZnO", "r²SCAN+rVV10": 101.0}]}]}